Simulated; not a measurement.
{"material": "amorphous Nb₁₁Te₈₉ oxide", "nominal_atomic_percent": {"Nb": 3.6, "O": 67.27, "Te": 29.13}, "how_its_cells_were_made": "The learned potential PET-MAD-S 1.6 cooled 6 melts of about 100 atoms (starting temperature 2500 to 2900 K) at 55 to 65 K/ps, with its pressure corrected to DFT's, to 45% of their starting temperature, and then to 300 K in a few ps. VASP, in r²SCAN+rVV10 without spin, then relaxed each glass's atoms and volume at 0 K. Springs kept the hot anions from pairing. So fast a quench leaves more disorder than a real glass has, and the composition may really crystallise or unmix.", "cell": "Number 1 of 6. One cell's values scatter about the glass's.", "atoms_in_the_cell": {"Nb": 4, "O": 68, "Te": 29}, "structure": {"method": "A learned potential's quench, last relaxed in r²SCAN+rVV10 by our DFT code.", "cubic_cell_side_angstrom": 11.679, "positions_angstrom": {"Nb": [[0.33, 1.45, 6.17], [8.08, 3.73, 7.86], [7.07, 6.83, 0.06], [1.1, 6.17, 11.2]], "O": [[11.43, 2.66, 10.09], [9.47, 10.73, 3.5], [8.93, 2.63, 9.14], [3.59, 8.57, 5.96], [4.74, 10.71, 9.22], [8.75, 8.18, 3.17], [6.48, 0.36, 4.89], [3.29, 1.23, 9.65], [5.52, 4.74, 4.27], [10.53, 3.54, 2.41], [5.67, 5.69, 10.77], [4.01, 0.44, 7.02], [2.51, 11.54, 1.91], [3.87, 9.98, 3.39], [11.49, 0.21, 11.31], [0.3, 10.19, 9.35], [7.57, 2.13, 6.73], [4.82, 11.48, 0.3], [11.58, 4.96, 4.55], [11.18, 7.9, 7.92], [1.18, 9.74, 6.9], [6.67, 9.94, 3.16], [0.56, 7.81, 10.81], [9.36, 6.39, 5.22], [9.0, 7.48, 0.54], [3.31, 3.3, 3.94], [10.5, 8.92, 5.31], [2.12, 10.2, 11.29], [3.82, 2.34, 1.38], [7.51, 7.56, 9.99], [1.31, 8.69, 4.45], [2.59, 8.28, 8.42], [9.56, 3.96, 6.51], [2.62, 5.8, 6.71], [11.32, 7.69, 2.27], [8.45, 7.87, 7.49], [3.73, 4.48, 8.94], [3.4, 3.13, 6.81], [8.07, 11.37, 7.76], [2.04, 3.59, 11.22], [6.1, 7.94, 0.98], [1.21, 0.9, 7.75], [11.6, 11.36, 5.25], [11.59, 2.22, 4.32], [10.21, 1.28, 6.75], [5.93, 2.39, 3.15], [2.96, 6.49, 10.5], [7.6, 5.25, 1.02], [7.07, 4.81, 6.45], [0.7, 5.13, 9.53], [9.27, 1.67, 11.57], [6.27, 3.77, 8.75], [1.81, 8.81, 1.84], [8.2, 2.96, 1.86], [7.69, 0.4, 2.19], [0.97, 2.0, 1.89], [3.67, 7.24, 3.34], [1.93, 6.15, 1.26], [6.9, 6.9, 4.7], [0.46, 3.35, 6.75], [7.17, 10.96, 10.39], [2.11, 1.24, 5.21], [8.76, 2.11, 4.33], [6.76, 3.05, 11.3], [9.26, 9.5, 9.4], [8.67, 5.34, 8.74], [11.05, 5.64, 0.42], [4.88, 6.72, 8.17]], "Te": [[5.49, 0.35, 10.36], [4.02, 7.67, 9.52], [1.48, 3.39, 9.44], [2.88, 11.53, 8.43], [4.67, 3.74, 2.74], [10.2, 1.23, 9.98], [7.39, 5.06, 4.64], [8.31, 9.9, 2.25], [2.31, 1.51, 0.68], [9.97, 6.44, 1.79], [5.18, 3.94, 10.28], [11.13, 4.96, 6.37], [3.32, 9.94, 1.31], [5.99, 0.36, 3.1], [9.49, 1.77, 2.64], [3.83, 1.8, 5.57], [9.24, 7.2, 9.08], [1.88, 7.92, 6.6], [11.47, 9.96, 4.02], [4.23, 4.99, 7.13], [0.6, 3.51, 3.17], [8.53, 8.06, 5.18], [11.08, 9.73, 7.68], [8.48, 3.62, 0.1], [8.45, 0.73, 5.88], [4.63, 8.53, 4.31], [1.61, 7.21, 2.91], [7.5, 9.91, 8.77], [0.22, 9.99, 11.24]]}}, "density": {"method": "The volume that VASP's r²SCAN+rVV10 gave after the learned potential's quench.", "known_error": "It was 4% from the measured density (root mean square) in 45 oxide glasses and dense films.", "g_per_cm3": 5.38}, "thermal_conductivity": {"method": "Calculated by the harmonic theory of Allen and Feldman, in r²SCAN+rVV10 without spin, by our plane-wave PAW DFT code. That relaxed the cell's atoms again at its volume, to 0.003 eV/Å, and found its force constants by perturbation theory, at 500 eV and Γ. They were interpolated to 4×4×4 wavevectors, with the long-ranged forces of the Born charges. A mode's diffusivity sums its couplings to the others by the heat flux, and we gave that sum's delta function a Gaussian's standard deviation of 0.92 meV, which is four spacings of the lower half of the modes. The modes have Bose–Einstein statistics, and the structure is frozen at every temperature. Anharmonicity, the long free paths of sound waves, any electrons' heat and a film's interfaces are left out.", "known_error": "It usually reads low, and it failed its check on films. For about 55 bulk oxide glasses at room temperature, it gave a median 0.8 of the measured value, and 0.65 to 1.1 for eight in ten. About a quarter of those were measured as diffusivities, which we multiplied by our own heat capacities. For 19 oxide and nitride films the median was 0.8 too, but that range was 0.5 to 1.6, and it predicted the changes between one laboratory's films no better than assuming none. In–Zn and In–Ga–Zn oxides read 0.45 to 0.75, and no oxide of Hf or Zr could be checked. Other temperatures are nearly unchecked, and the cold values can be much lower still, as Si₃N₄'s was at 100 K.", "cautions": ["Some of these results are doubtful; see the notes after them."], "at_300_k_w_per_m_k": 0.54, "along_x_y_and_z_at_300_k_w_per_m_k": [0.517, 0.575, 0.527], "by_temperature_w_per_m_k": {"100 K": 0.311, "150 K": 0.4, "200 K": 0.462, "250 K": 0.507, "300 K": 0.54, "400 K": 0.582, "500 K": 0.607, "600 K": 0.621}, "notes_on_the_results": {"cautions": ["In this cell, some interpolated modes away from Γ are imaginary, and are left out."]}}, "dielectric_response": {"method": "Perturbation theory in r²SCAN+rVV10 by our DFT code, on a shifted 2×2×2 mesh, with the ions' part from the harmonic modes at Γ. One soft mode can dominate that part in a cell.", "known_error": "These weren't themselves checked against measurements. In 356 oxide cells both constants were a median 2% above those of a method in VASP, whose static constant erred by about 25% against measured oxides. That one was 1.6 to 1.8 times too high for five of nine films with much La or Zr, and only 0.4 to 0.6 of the four highest measured constants, those of Nb₂O₅, SrTa₂O₆, LaLuO₃ and a bismuth borate.", "electronic_dielectric_constant": 4.59, "static_dielectric_constant": 30.5, "mean_born_charges_e": {"Nb": 6.5, "O": -2.29, "Te": 4.46}}, "run_times": ["r²SCAN+rVV10 relaxation, perturbation theory with a field and Allen–Feldman sums in our DFT code (101 atoms): 876 s on 16 vCPUs (Intel Xeon)."]}